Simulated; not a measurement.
{"formula": "Mn6FeZnN2", "space_group": "P4/mmm", "property": "magnetocrystalline anisotropy and orbital moments", "method": {"name": "r²SCAN with spin–orbit coupling, in the projected form, by second variation, summed by tetrahedra, without the spins' canting", "program": "dft", "known_error": "On 20 ferromagnetic metals in our tests, given their measured structures and orders, it had the measured easy direction for 16 and the anisotropy constant within a factor of two for 10, but another order can reverse its sign. r²SCAN has no unique form for spins that can tilt. On 60 random magnets with small cells, in the DFT code but with smearing, older PAW data and coarser k-meshes, the spin–orbit part in its multicollinear form, which we trust less, differed from the projected form's by a median of 21%, and had the other sign for 6."}, "notes": ["The anisotropy is for 0 K, and includes the dipolar energy. We haven't tested the orbital moments against measurements.", "The remaining notes are on the crystal's structure and ground state.", "r²SCAN can give a metal moments that are too large, or that the real one lacks, and can choose the wrong order.", "r²SCAN's large moments on Mn made several metals' volumes over 5% too large in our tests."], "caution": "The crystal's structure or ground state is in some doubt; see the notes after the results.", "values": {"anisotropy_constant_MJ_per_m3": 0.22, "anisotropy_energy_meV_per_magnetic_atom": 0.024, "easy_axis": "c", "direction_is_clear_of_the_k_point_error": true, "orbital_moments_μB": {"spins along c": {"Mn1": 0.013, "Mn2": 0.017, "Mn3": 0.011, "Fe": 0.053, "Zn": -0.002, "N": -0.003}, "spins along a": {"Mn1": 0.005, "Mn2": 0.007, "Mn3": 0.009, "Fe": 0.028, "Zn": -0.001, "N": 0.0}}}, "structure": {"cell": {"a": 3.957, "c": 7.758}, "sites": [["Mn", "1a", 0, 0, 0], ["Mn", "1d", 0.5, 0.5, 0.5], ["Mn", "4i", 0, 0.5, 0.2571], ["Fe", "1b", 0, 0, 0.5], ["Zn", "1c", 0.5, 0.5, 0], ["N", "2g", 0, 0, 0.2531]], "relaxed_in": "r²SCAN", "starting_structure": "a calculated one, made by putting other elements into a structure from the Materials Project or the Crystallography Open Database and relaxing it with the learned potential PET-OMat"}, "ground_state": {"method": "r²SCAN", "program": "dft", "energy_above_hull_meV_per_atom": null, "magnetic_order": "antiferromagnetic", "kind_of_order_is_decided_in_this_method": false}, "notes_on_the_results": {"notes": ["In the calculated order, spins are opposed in all of the Fe–Mn3 pairs at 2.73 Å and in all of the Mn2–Mn3 pairs at 2.73 Å. An element's sites are numbered as they come in the structure. The real crystal's pattern can be another.", "Spin–orbit coupling is added to the collinear state by second variation. In r²SCAN the spin moments within atomic spheres are Mn1 ±3.01; Mn2 ±3.91; Mn3 ±3.08 and ±3.03; Fe ±2.18; Zn ±0.07; N ±0.08 μB. The magnetic atoms are taken to be those of Mn1, Mn2, Mn3 and Fe.", "The easy axis is c. Spins at right angles to it, along a, cost 0.0235 meV per magnetic atom more, so K = 0.217 MJ/m³, to within about 0.014 from the k-points and how they are summed.", "In meV per magnetic atom, the energy along a less that along c is made of +0.143 from spin–orbit coupling in second variation with smearing, +0.003 from removing the smearing and −0.123 from the dipolar fields between the atoms (without a sample's shape). Half the change in each element's spin–orbit energy is Mn +0.084, Fe +0.063, Zn −0.004, N −0.001. That splits what two elements cause together equally between them, and would add up to the first part if second order were exact.", "Orbital moments are means over a site's atoms, projected on orthogonalised (Löwdin) atomic orbitals, in second variation, and positive where parallel to the atom's spin.", "The dipolar part is summed over the spin density of the run without spin–orbit coupling. It leaves out each atom's field on itself, taking an atom to be all the points that lie nearest to it. With touching spheres as the atoms, it would be −0.118 meV per magnetic atom, in place of −0.123.", "In its projected form, r²SCAN sees the spin density only along the direction that is being tested, so a tilt of the spins away from that direction has no exchange field. Symmetry lets the spins cant when they lie along some of these directions. The projected form leaves out the energy of that canting, which can exceed the whole anisotropy, and reverse its sign.", "The finest k-mesh has 1,600 points. The directions' energies are summed on it by tetrahedra, which have no smearing but converge more slowly with the k-mesh. The density, the spin and orbital moments and the elements' shares have a Gaussian smearing of 0.1 eV. The PAW data and the cutoff, of 561 eV, are the defaults of the DFT code.", "The remaining notes are on the crystal's structure and ground state.", "The magnetic order is undecided, since the lowest states are too close to rank with confidence.", "In its magnetic order, a distortion shifts atoms by up to 0.03 Å, which is averaged out in the structure that is given.", "The energy above the hull isn't given."]}, "run_times": {"this_property": ["r²SCAN single point (20 atoms, 200 k-points, spin-polarised): 27 s on 8 vCPUs (Intel Xeon).", "NumPy and SciPy, dipolar sum over the spin density: 6 s on 8 vCPUs (Intel Xeon).", "r²SCAN single point with force-theorem magnetic anisotropy, continued from the converged state (20 atoms, 200 k-points, 1,600-point k-mesh for the non-self-consistent bands, spin-polarised): 7.0 min on 8 vCPUs (Intel Xeon).", "Together these used 60 vCPU-minutes."]}}